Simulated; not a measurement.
{"formula": "Mn2Ta2O7", "space_group": "C2/m", "property": "magnetic ground state among collinear orders", "method": {"name": "r²SCAN+U (U = 1.7 eV on Mn)", "program": "dft", "known_error": "On oxides and halides with a U in our tests, it told rightly whether a magnet has a net moment or is an antiferromagnet in 158 of 184, missed measured ordered moments by 0.3 μB on average, and gave an order to 10 of 11 that really have none. Its competing phases and elements may have used one too. Put on one zero, their energies agreed within 0.13 meV per atom in nine of ten, but about one magnetic run in fifty ended in another state."}, "notes": ["The moments are spins alone, and a site's is that within a sphere whose radius is about 0.4 of its atom's shortest bond.", "A label such as O2 counts that element's sites, in the structure's order.", "The values with spin–orbit coupling rest on a further run, with no atom moved and the spins started along c. All the others leave it out.", "In our tests on oxides of divalent Mn or Ni, the gap in r²SCAN with a U was mostly too narrow, by up to 1.8 eV."], "caution": "Some of these results are doubtful; see the notes after them.", "values": {"magnetic_order": "antiferromagnetic", "kind_of_order_is_decided_in_this_method": true, "net_moment_μB_per_formula_unit": 0.0, "site_moments_μB": {"Mn": [4.18, -4.18], "O2": [0.04, -0.04], "O3": [0.03, -0.03]}, "with_spin_orbit": {"sizes_of_spin_moments_μB": {"Mn": 4.18}}, "without_it_on_the_same_k_points": {"sizes_of_spin_moments_μB": {"Mn": 4.18}}, "list_of_orders": [{"order": "the ground state's order (spins opposed in none of the Mn–Mn pairs at 3.44 Å, none at 3.48 Å and all at 5.37 Å)", "energy_meV_per_magnetic_atom": -1.3}, {"order": "spins opposed in all of the Mn–Mn pairs at 3.44 Å, none at 3.48 Å and all at 5.37 Å", "energy_meV_per_magnetic_atom": -1.2}, {"order": "spins opposed in all of the Mn–Mn pairs at 3.44 Å, none at 3.48 Å and none at 5.37 Å", "energy_meV_per_magnetic_atom": -1.0}, {"order": "parallel spins", "energy_meV_per_magnetic_atom": 0}]}, "structure": {"cell": {"a": 6.615, "b": 9.021, "c": 5.372, "beta": 100.66}, "sites": [["Mn", "4g", 0, 0.3095, 0], ["Ta", "4i", 0.256, 0, 0.391], ["O", "2c", 0, 0, 0.5], ["O", "4i", 0.4368, 0, 0.7174], ["O", "8j", 0.2263, 0.1715, 0.2019]], "relaxed_in": "r²SCAN+U (U = 1.7 eV on Mn)", "starting_structure": "a calculated one from the Alexandria database"}, "ground_state": {"method": "r²SCAN+U", "program": "dft", "energy_above_hull_meV_per_atom": 65}, "notes_on_the_results": {"notes": ["By their coarse meshes of k-points, the list's energies can be several meV off.", "Learned potentials relaxed some other structures of this formula and put them higher, and DFT didn't calculate them, so one may still be lower.", "Spins are parallel out to 3.48 Å, and opposed in all of the Mn–Mn pairs at 5.37 Å and in none at 5.59 Å. The spins form alternating (001) layers, 5.3 Å apart.", "This is the lowest state found from 12 collinear starts. The list's distances and energies, per Mn, are from rougher runs with fewer k-points, on the structure relaxed from parallel spins. With the full k-points, and relaxed only where that promised a gain, this state lies 1.3 meV per Mn below parallel spins. Relaxing this order promised next to no gain, so its structure is the one to which the parallel start relaxed. The list leaves out further states, from +0.1 up."]}}